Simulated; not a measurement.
{"formula": "Hf3ZrN4", "space_group": "P6_3/mmc", "property": "optical response and colour of a metal", "method": {"name": "r²SCAN", "program": "dft", "known_error": "In our tests on 21 metals, its reflectance near 633 nm missed the measured one by 4 percentage points in the median, but by 19 to 28 in copper, TiN and AuAl₂, and in an earlier test by 38 in VN."}, "notes": ["The spectrum is that of independent particles, without local fields or spin–orbit coupling. The free electrons' damping isn't calculated, but taken as 0.1 eV. The transitions between bands are smeared by 0.1 eV, and their lifetimes, which would smooth peaks and dips, are left out.", "A reflectance is a flat surface's at normal incidence, and the colour is that of its mirror reflection in daylight. They and ε are means over polarisations. The film is free-standing and has that mean ε, and the sunlight is AM1.5G. The sphere is far smaller than the wavelength, and a value for a range is a mean over photon energy.", "The lowest plasmon is taken as the first energy at which ε₁ rises through zero with an ε₂ under 2, or under 5 if that zero is sharp. The strongest peak of energy loss can lie far higher."], "structure": {"cell": {"a": 3.194, "c": 21.244}, "sites": [["Hf", "2a", 0, 0, 0], ["Hf", "4f", "1/3", "2/3", 0.6236], ["Zr", "2c", "1/3", "2/3", 0.25], ["N", "4e", 0, 0, 0.1822], ["N", "4f", "1/3", "2/3", 0.063]], "relaxed_in": "r²SCAN", "starting_structure": "a calculated one from the Alexandria database"}, "values": {"unscreened_plasma_energy_of_free_electrons_eV": 4.02, "least_unscreened_plasma_energy_over_polarisations_eV": 3.8, "polarisation_of_plasmon_and_onset": "along c", "lowest_plasmon_eV": 3.3, "interband_onset_eV": null, "width_of_clear_window_above_plasmon_eV": 0.0, "reflectance_percent": {"450 nm": 66, "550 nm": 72, "633 nm": 76, "650 nm": 76}, "permittivity_at_633_nm": {"ε1": -14, "ε2": 11}, "interband_ε2": {"0.5 eV": 92, "0.75 eV": 94, "1 eV": 65, "1.25 eV": 33, "1.5 eV": 23, "2 eV": 10, "3 eV": 3.1, "5 eV": 4.1}, "plasmonic_quality_−ε1/ε2_at_633_nm": 1.3, "colour_CIELAB": {"L*": 88, "a*": 0, "b*": 6, "C*": 6}, "sunlight_absorbed_by_an_opaque_piece_percent": 28, "daylight_through_a_10_nm_film_percent": 39, "width_of_hyperbolic_range_eV": 0.0, "absorption_of_a_small_sphere_in_water_um2_per_um3": {"400 to 700 nm": 42, "700 to 1350 nm": 3.2}, "mean_interband_ε2_from_800_to_2500_nm": 62}, "ground_state": {"method": "r²SCAN", "program": "dft", "energy_above_hull_meV_per_atom": 30, "magnetic_order": "none"}, "notes_on_the_results": {"notes": ["The free electrons' plasma energy is 4.02 eV (3.8 across c and 4.4 along c). The plasmon is given for light polarised along c, where the crystal conducts best. That polarisation's ε₁ first rises through zero at 0.43 eV, but with an ε₂ of 87 that is too damped to count as a plasmon. The lowest zero that is sharp, or has little loss, is the plasmon at 3.30 eV. By axis, the lowest plasmons are: none under 8 eV (a zero at 3.45 eV is too damped) across c and 3.30 eV (a zero at 0.43 eV is too damped) along c.", "Up to 8 eV, the mean ε₂ of the transitions between bands has a local peak of 103 at 0.6 eV. For light polarised along c, the ε₂ of the transitions between bands is already over 1 at 0.3 eV, the lowest energy that is looked at, so no onset is given. It is over 1 at the plasmon, so no clear window, in which it would stay under 1, opens there.", "At 633 nm, by axis, ε is −13 + 14i across c and −18 + 5.3i along c. Depending on the polarisation, it reflects 70% across c and 88% along c, a contrast of 18 points.", "Between 0.5 and 5 eV, a small sphere of it in water absorbs with its most prominent peak at 2.87 eV, where its cross-section for each volume is 109 μm² per μm³ and ε is −3.2 + 1.5i for the polarisation that absorbs most. The sphere's plasmon needs ε₁ near −3.5 and a small ε₂.", "From 0.43 eV to 0.71 eV, ε₁ is negative for one polarisation and positive for another, and that is the widest of several such stretches. But to count as hyperbolic it has to be larger in size than ε₂ in both, and no such range is 0.05 eV wide. Within that stretch it comes nearest at 0.62 eV, where ε is −23 + 97i across c and 34 + 136i along c."]}, "run_times": {"this_property": ["r²SCAN single point with independent-particle optics (16 atoms, 392 k-points, 101 empty bands): 92 min on 4 vCPUs (AMD EPYC)."]}}